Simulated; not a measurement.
{"formula": "NaCaBrCl2", "space_group": "P2_1/m", "property": "electric field gradients and quadrupole couplings", "method": {"name": "r²SCAN+rVV10", "program": "dft", "known_error": "In our tests on 74 crystals, 83 quadrupole couplings of various elements lay typically 10% from the measured ones, and within 25% four times in five, though small ones can be far off."}, "notes": ["The gradients are for atoms at rest. Vzz is the tensor's principal value of largest size. A coupling is the size of eQVzz/h, for the isotope's tabulated quadrupole moment Q (Stone, IAEA, INDC(NDS)-0833, 2021). A site's number counts its element's sites in the structure's order.", "The remaining notes are on the crystal's structure and ground state.", "The gap of a halide in r²SCAN+rVV10 is typically 25 to 35% too narrow, by our tests."], "structure": {"cell": {"a": 7.404, "b": 4.471, "c": 8.622, "beta": 93.86}, "sites": [["Na", "2e", 0.1971, 0.25, 0.441], ["Ca", "2e", 0.732, 0.25, 0.0814], ["Br", "2e", 0.1403, 0.25, 0.118], ["Cl", "2e", 0.4667, 0.25, 0.8338], ["Cl", "2e", 0.8097, 0.25, 0.4017]], "relaxed_in": "r²SCAN+rVV10", "starting_structure": "a calculated one from the Alexandria database"}, "values": {"sites": {"Na": {"Vzz_1e21_V_per_m2": 1.06, "asymmetry": 0.2, "isotope": "23Na", "quadrupole_coupling_size_MHz": 2.66, "highest_NQR_line_MHz": 1.34}, "Ca": {"Vzz_1e21_V_per_m2": -0.8, "asymmetry": 0.49, "isotope": "43Ca", "quadrupole_coupling_size_MHz": 0.786, "highest_NQR_line_MHz": 0.164}, "Br": {"Vzz_1e21_V_per_m2": -2.66, "asymmetry": 0.05, "isotope": "79Br", "quadrupole_coupling_size_MHz": 19.9, "highest_NQR_line_MHz": 9.93}, "Cl1": {"Vzz_1e21_V_per_m2": -1.86, "asymmetry": 0.52, "Vzz_axis": "at 62° to its shortest bond (to Ca)", "isotope": "35Cl", "quadrupole_coupling_size_MHz": 3.68, "highest_NQR_line_MHz": 1.92}, "Cl2": {"Vzz_1e21_V_per_m2": 2.27, "asymmetry": 0.64, "Vzz_axis": "towards a neighbouring Ca", "isotope": "35Cl", "quadrupole_coupling_size_MHz": 4.48, "highest_NQR_line_MHz": 2.39}}}, "ground_state": {"method": "r²SCAN+rVV10", "program": "dft", "energy_above_hull_meV_per_atom": 85, "magnetic_order": "none"}, "notes_on_the_results": {"notes": ["By Löwdin's projections, Cl1's p orbital along the axis of Vzz holds 1.88 electrons, and the two across it 1.84 each on average; Cl2's p orbital along the axis of Vzz holds 1.88 electrons, and the two across it 1.92 each on average. These counts move charge from anions to cations, so they compare only between sites with like neighbours, and to about 0.03 electron. In our tests an imbalance of under 0.2 electron followed the gradient poorly."]}, "run_times": {"this_property": ["r²SCAN+rVV10 single point with electric field gradients (10 atoms, 144 k-points): 7 s on 16 vCPUs (Intel Xeon).", "r²SCAN+rVV10 single point (10 atoms, 144 k-points): 8 s on 16 vCPUs (Intel Xeon).", "Together these used 4.0 vCPU-minutes."]}}